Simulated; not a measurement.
{"formula": "HfPtGa2", "space_group": "Cmcm", "property": "plasma frequency and Fermi velocity", "method": {"name": "r²SCAN", "program": "The DFT code and BoltzTraP2 26.3.1", "known_error": "In our tests on 28 metals, its plasma frequencies missed the measured ones by 13% in the median and were mostly too high, most of all in the magnets Fe and FeSn, at 1.7 and 2.6 times the measured."}, "notes": ["BoltzTraP2 interpolated the bands from 701 irreducible k-points. The sums over the Fermi surface are at 300 K, without spin–orbit coupling. The plasma frequency is Drude's, unscreened. All electrons are taken to have one mean free path λ, which isn't calculated. Correlations that make electrons heavier are left out."], "values": {"plasma_frequency_eV": 4.11, "rms_fermi_velocity_1e5_m_per_s": 5.93, "resistivity_times_mean_free_path_1e-16_ohm_m2": 18.9, "lowest_plasma_frequency_eV": 3.78, "highest_plasma_frequency_eV": 4.3, "resistivity_times_mean_free_path_along_best_axis_1e-16_ohm_m2": 16.9, "resistivity_times_mean_free_path_along_worst_axis_1e-16_ohm_m2": 21.5}, "structure": {"cell": {"a": 4.217, "b": 9.789, "c": 6.417}, "sites": [["Hf", "4c", 0, 0.0782, 0.25], ["Pt", "4c", 0, 0.7922, 0.25], ["Ga", "8f", 0, 0.3758, 0.0488]], "relaxed_in": "r²SCAN", "starting_structure": "a calculated one from the Alexandria database"}, "ground_state": {"method": "r²SCAN", "program": "dft", "energy_above_hull_meV_per_atom": 40, "magnetic_order": "none"}, "notes_on_the_results": {"notes": ["The plasma frequency is 4.30 eV along b, 4.22 along a and 3.78 along c, with a root mean square of 4.11. On their own k-mesh, these sums have 0.30 states per eV and atom at the Fermi level.", "The resistivity times λ is 16.9 × 10⁻¹⁶ Ω m² along b, 18.9 along a and 21.5 along c, with a harmonic mean of 18.9."]}, "run_times": {"this_property": ["r²SCAN single point with band energies (8 atoms, 320 k-points, bands at 108 k-points): 26 s on 4 vCPUs (AMD EPYC).", "r²SCAN single point with band energies, 4 runs (8 atoms, 320 k-points): from 10 s (bands at 264 k-points) to 16 s (bands at 701 k-points) on 16 vCPUs (AMD EPYC), summing to 53 s.", "BoltzTraP2, band interpolation and Boltzmann transport, 3 runs (8 atoms, 4 bands): from 8 s (108 irreducible k-points) to 10 s (264 irreducible k-points) on 4 vCPUs (Intel Xeon), summing to 27 s.", "Together these used 18 vCPU-minutes."]}}